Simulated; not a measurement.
{"formula": "CaPd7Ge2", "space_group": "I4/mmm", "property": "electric field gradients and quadrupole couplings", "method": {"name": "r²SCAN", "program": "our DFT code", "known_error": "In our tests on 74 crystals, 83 quadrupole couplings of various elements lay typically 10% from the measured ones, and within 25% four times in five, though small ones can be far off."}, "notes": ["The gradients are for atoms at rest. Vzz is the tensor's principal value of largest size. A coupling is the size of eQVzz/h, for the isotope's tabulated quadrupole moment Q (Stone, IAEA, INDC(NDS)-0833, 2021). A site's number counts its element's sites in the structure's order."], "caution": "Some of these results are doubtful; see the notes after them.", "values": {"sites": {"Ca": {"Vzz_1e21_V_per_m2": -0.39, "asymmetry": 0.0, "Vzz_axis": "along c", "isotope": "43Ca", "quadrupole_coupling_size_MHz": 0.386, "highest_NQR_line_MHz": 0.083}, "Pd1": {"Vzz_1e21_V_per_m2": -9.9, "asymmetry": 0.0, "isotope": "105Pd", "quadrupole_coupling_size_MHz": 158, "highest_NQR_line_MHz": 47.4}, "Pd2": {"Vzz_1e21_V_per_m2": -0.73, "asymmetry": 0.0, "isotope": "105Pd", "quadrupole_coupling_size_MHz": 11.7, "highest_NQR_line_MHz": 3.5}, "Pd3": {"Vzz_1e21_V_per_m2": -2.83, "asymmetry": 0.57, "isotope": "105Pd", "quadrupole_coupling_size_MHz": 45.2, "highest_NQR_line_MHz": 12.8}, "Ge": {"Vzz_1e21_V_per_m2": -0.53, "asymmetry": 0.0, "isotope": "73Ge", "quadrupole_coupling_size_MHz": 2.53, "highest_NQR_line_MHz": 0.422}}}, "structure": {"cell": {"a": 4.058, "c": 20.257}, "sites": [["Ca", "2a", 0, 0, 0], ["Pd", "2b", 0, 0, 0.5], ["Pd", "4d", 0, 0.5, 0.25], ["Pd", "8g", 0, 0.5, 0.1054], ["Ge", "4e", 0, 0, 0.3257]], "relaxed_in": "r²SCAN", "starting_structure": "a calculated one from the Alexandria database"}, "ground_state": {"method": "r²SCAN", "program": "our DFT code", "energy_above_hull_meV_per_atom": 49, "magnetic_order": "none"}, "notes_on_the_results": {"notes": ["The gradient at Pd1, Pd2 and Pd3 is what is left of large parts that cancel. In our repeats of gradients over 0.3 × 10²¹ V/m² that passed our other checks, our DFT code's and VASP's sizes differed by over a quarter at 3 of 36 sites of Pd and 12 of 55 of Pt.", "At Pd1, Pd2, Pd3 and Ge, a coarser mesh of k-points may change the gradient by up to a quarter, or by 0.04 × 10²¹ V/m² where it is small."]}, "run_times": {"this_property": ["Our DFT code, r²SCAN single point with electric field gradients (10 atoms, 2,352 k-points): 13 s on 16 vCPUs (AMD EPYC).", "Our DFT code, r²SCAN single point with electric field gradients (10 atoms, 1,152 k-points): 26 s on 4 vCPUs (AMD EPYC).", "Together these used 5.2 vCPU-minutes."]}}